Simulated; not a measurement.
{"material": "amorphous Ta₄₃Al₂₃Zr₁₈Hf₁₆ oxide", "nominal_atomic_percent": {"Al": 7.42, "Hf": 5.16, "O": 67.74, "Ta": 13.87, "Zr": 5.81}, "how_its_cells_were_made": "The learned potential PET-MAD-S 1.6 cooled 6 melts of about 100 atoms (starting temperature 4000 to 4400 K) at 87 to 98 K/ps, with its pressure corrected to DFT's, to 45% of their starting temperature, and then to 300 K in a few ps. VASP, in r²SCAN+rVV10 without spin, then relaxed each glass's atoms and volume at 0 K. Springs kept the hot anions from pairing. So fast a quench leaves more disorder than a real glass has, and the composition may really crystallise or unmix.", "cell": "Number 4 of 6. One cell's values scatter about the glass's.", "atoms_in_the_cell": {"Al": 8, "Hf": 6, "O": 69, "Ta": 14, "Zr": 5}, "structure": {"method": "A learned potential's quench, last relaxed in r²SCAN+rVV10 by our DFT code.", "cubic_cell_side_angstrom": 10.837, "positions_angstrom": {"Al": [[9.34, 8.84, 5.45], [5.95, 8.45, 9.05], [5.97, 9.93, 1.03], [5.0, 7.13, 0.62], [0.9, 10.02, 8.64], [8.23, 6.45, 4.36], [2.47, 1.83, 9.59], [2.98, 5.79, 3.88]], "Hf": [[8.67, 3.77, 1.04], [3.22, 9.92, 10.66], [0.65, 9.66, 2.52], [7.25, 10.64, 7.55], [4.45, 1.56, 6.59], [6.75, 5.05, 9.48]], "O": [[0.91, 9.97, 6.93], [10.66, 3.69, 1.94], [10.29, 10.02, 0.99], [7.66, 9.57, 0.79], [10.04, 4.02, 10.01], [10.83, 0.95, 3.01], [5.9, 9.17, 7.37], [8.5, 5.87, 8.95], [7.52, 3.08, 2.54], [4.28, 10.25, 1.62], [1.66, 5.68, 5.01], [5.73, 8.25, 1.89], [5.22, 1.38, 3.39], [9.6, 5.76, 0.94], [3.85, 5.64, 10.02], [5.39, 5.48, 7.98], [3.41, 7.87, 0.21], [8.13, 0.55, 3.52], [9.68, 2.44, 7.63], [7.96, 5.4, 5.73], [8.84, 10.44, 6.17], [8.79, 2.47, 5.12], [4.62, 3.29, 1.53], [3.93, 1.28, 10.58], [3.13, 2.34, 8.0], [0.56, 6.72, 8.54], [9.71, 5.83, 3.62], [1.91, 0.11, 1.33], [2.42, 7.79, 6.45], [3.07, 1.55, 5.2], [5.08, 9.3, 4.8], [3.56, 7.42, 3.58], [1.62, 8.73, 9.67], [0.77, 1.84, 10.3], [2.2, 2.68, 1.68], [5.14, 7.0, 5.73], [2.05, 9.98, 4.02], [2.28, 0.13, 9.16], [9.42, 1.84, 0.78], [6.15, 7.02, 10.1], [5.26, 9.63, 10.21], [1.32, 5.96, 10.82], [1.99, 5.25, 2.49], [4.42, 4.89, 4.2], [7.68, 3.05, 10.14], [6.4, 1.07, 5.89], [0.42, 1.3, 5.54], [10.23, 9.7, 4.19], [6.2, 0.95, 0.84], [4.59, 3.59, 6.66], [10.41, 7.58, 6.03], [5.3, 3.45, 9.57], [3.56, 10.4, 6.68], [2.53, 5.56, 7.85], [7.81, 0.78, 9.31], [6.98, 4.95, 0.78], [10.47, 4.9, 6.76], [0.57, 7.66, 2.32], [7.73, 9.11, 8.9], [5.58, 0.93, 8.3], [4.07, 7.95, 8.46], [4.55, 5.79, 1.65], [6.65, 6.22, 3.57], [7.34, 3.84, 7.57], [10.16, 10.62, 9.19], [6.39, 3.59, 4.62], [2.62, 3.59, 9.94], [9.74, 7.79, 10.34], [7.96, 8.1, 4.74]], "Ta": [[4.15, 8.51, 6.57], [9.71, 0.74, 4.64], [1.92, 0.06, 5.59], [9.05, 9.48, 10.45], [6.13, 1.72, 9.99], [0.89, 6.39, 6.52], [10.14, 5.94, 9.83], [3.8, 4.23, 8.41], [6.85, 1.81, 4.1], [2.42, 6.95, 9.49], [8.9, 3.81, 6.56], [5.34, 7.82, 3.77], [0.13, 5.85, 2.27], [0.46, 1.89, 1.4]], "Zr": [[3.08, 4.52, 0.86], [5.83, 5.06, 5.94], [5.88, 4.48, 2.62], [9.62, 1.93, 9.51], [3.86, 1.36, 1.86]]}}, "density": {"method": "The volume that VASP's r²SCAN+rVV10 gave after the learned potential's quench.", "known_error": "It was 4% from the measured density (root mean square) in 45 oxide glasses and dense films.", "g_per_cm3": 7.02}, "thermal_conductivity": {"method": "Calculated by the harmonic theory of Allen and Feldman, in r²SCAN+rVV10 without spin, by our plane-wave PAW DFT code. That relaxed the cell's atoms again at its volume, to 0.003 eV/Å, and found its force constants by perturbation theory, at 500 eV and Γ. They were interpolated to 4×4×4 wavevectors, with the long-ranged forces of the Born charges. A mode's diffusivity sums its couplings to the others by the heat flux, and we gave that sum's delta function a Gaussian's standard deviation of 1.2 meV, which is four spacings of the lower half of the modes. The modes have Bose–Einstein statistics, and the structure is frozen at every temperature. Anharmonicity, the long free paths of sound waves, any electrons' heat and a film's interfaces are left out.", "known_error": "It usually reads low, and it failed its check on films. For about 55 bulk oxide glasses at room temperature, it gave a median 0.8 of the measured value, and 0.65 to 1.1 for eight in ten. About a quarter of those were measured as diffusivities, which we multiplied by our own heat capacities. For 19 oxide and nitride films the median was 0.8 too, but that range was 0.5 to 1.6, and it predicted the changes between one laboratory's films no better than assuming none. In–Zn and In–Ga–Zn oxides read 0.45 to 0.75, and no oxide of Hf or Zr could be checked. Other temperatures are nearly unchecked, and the cold values can be much lower still, as Si₃N₄'s was at 100 K.", "cautions": ["Some of these results are doubtful; see the notes after them."], "at_300_k_w_per_m_k": 0.791, "along_x_y_and_z_at_300_k_w_per_m_k": [0.839, 0.797, 0.736], "by_temperature_w_per_m_k": {"100 K": 0.373, "150 K": 0.526, "200 K": 0.641, "250 K": 0.727, "300 K": 0.791, "400 K": 0.873, "500 K": 0.92, "600 K": 0.949}, "notes_on_the_results": {"cautions": ["In this cell, some interpolated modes away from Γ are imaginary, and are left out."]}}, "dielectric_response": {"method": "Perturbation theory in r²SCAN+rVV10 by our DFT code, on a shifted 2×2×2 mesh, with the ions' part from the harmonic modes at Γ. One soft mode can dominate that part in a cell.", "known_error": "These weren't themselves checked against measurements. In 356 oxide cells both constants were a median 2% above those of a method in VASP, whose static constant erred by about 25% against measured oxides. That one was 1.6 to 1.8 times too high for five of nine films with much La or Zr, and only 0.4 to 0.6 of the four highest measured constants, those of Nb₂O₅, SrTa₂O₆, LaLuO₃ and a bismuth borate.", "electronic_dielectric_constant": 4.14, "static_dielectric_constant": 17.5, "mean_born_charges_e": {"Al": 3.1, "Hf": 5.04, "O": -2.37, "Ta": 5.92, "Zr": 5.07}}, "run_times": ["r²SCAN+rVV10 relaxation, perturbation theory with a field and Allen–Feldman sums in our DFT code (102 atoms): 650 s on 16 vCPUs (AMD EPYC)."]}